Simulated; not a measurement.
{"formula": "Cs2(HTe)(SeH)", "space_group": "Pm", "property": "relaxed structure and formation energy", "method": {"name": "r²SCAN+rVV10", "program": "dft"}, "notes": ["A learned potential took the relaxation's first steps, and DFT finished it. No distortion of lower symmetry was looked for, except any that an order of spins or orbitals brings, so the crystal may be unstable against one.", "The values with spin–orbit coupling rest on a further run, with no atom moved. All the others leave it out.", "The hull is built from a list of measured and predicted phases of these elements, in the same method. Most of those were relaxed by a learned potential and then loosely by DFT, which in a few left the potential's cell as it was.", "The formation energy leaves out zero-point energy, which matters with so much hydrogen.", "A label such as Cs1 counts that element's sites, in the structure's order.", "Our list of phases has no other structure of this formula, so none was compared.", "The gap in r²SCAN+rVV10 is typically 20 to 30% too narrow, by our tests.", "With spin–orbit coupling a gap in r²SCAN+rVV10 is usually too narrow, so it needn't be nearer the real one than the gap without."], "structure": {"cell": {"a": 4.905, "b": 5.877, "c": 7.659, "beta": 108.11}, "sites": [["Cs", "1a", 0, 0, 0], ["Cs", "1b", 0.4909, 0.5, 0.4994], ["H", "1a", 0.309, 0, 0.6617], ["H", "1b", 0.2288, 0.5, 0.8601], ["Te", "1a", 0.9916, 0, 0.4981], ["Se", "1b", 0.5071, 0.5, 0.0063]], "relaxed_in": "r²SCAN+rVV10", "before_relaxation": {"source": "a calculated one from the Open Quantum Materials Database", "space_group": "P1", "cell": {"a": 5.154, "b": 5.73, "c": 7.715, "alpha": 89.01, "beta": 78.21, "gamma": 89.89}, "sites": [["Cs", "1a", 0, 0, 0], ["Cs", "1a", 0.4713, 0.4928, 0.4911], ["H", "1a", 0.731, 0.9826, 0.6369], ["H", "1a", 0.7793, 0.5121, 0.8317], ["Te", "1a", 0.4991, 0.5001, 0.9886], ["Se", "1a", 0.9788, 0.9931, 0.498]]}}, "values": {"formation_energy_eV_per_atom": -0.753, "energy_above_hull_meV_per_atom": 61, "cohesive_energy_eV_per_atom": 2.66, "band_gap_eV": 2.78, "gap_is_direct": false, "least_direct_gap_eV": 2.91, "density_g_per_cm3": 3.75, "volume_Å3_per_atom": 34.98, "magnetic_order": "none", "formation_energy_with_spin_orbit_eV_per_atom": -0.751, "band_gap_with_spin_orbit_eV": 2.57, "least_direct_gap_with_spin_orbit_eV": 2.69, "dimensions_of_bonding": 3, "is_polar": true, "nearest_neighbours_Å": {"H–Se": 1.47, "H–Te": 1.67, "Cs–H": 3.38}, "neighbours": {"Cs1": "4 H (1 at 3.38, 2 at 3.43 and 1 at 3.57 Å), 4 Se (2 at 3.82 and 2 at 3.84 Å) and 2 Te at 3.83 Å", "Cs2": "4 H (1 at 3.39, 2 at 3.42 and 1 at 3.81 Å), 2 Se at 3.80 and 3.86 Å and 4 Te (2 at 3.82 and 2 at 3.83 Å)", "H1": "1 Te at 1.67 Å and 4 Cs (1 at 3.38, 2 at 3.42 and 1 at 3.57 Å)", "H2": "1 Se at 1.47 Å", "Te": "1 H at 1.67 Å and 6 Cs (2 at 3.82 and 4 at 3.83 Å)", "Se": "1 H at 1.47 Å and 6 Cs at 3.80 to 3.86 Å"}, "lowest_mixture_of_other_formulas": [{"formula": "CsSeH", "space_group": "I4/m", "share_of_atoms": 0.5, "formation_energy_eV_per_atom": -0.891, "structure_is_by_analogy": true}, {"formula": "Cs2Te2", "space_group": "Pbam", "share_of_atoms": 0.333, "formation_energy_eV_per_atom": -1.103, "structure_is_from": "the Materials Project"}, {"formula": "H2", "space_group": "I4/mmm", "share_of_atoms": 0.167, "formation_energy_eV_per_atom": -0.004, "structure_is_from": "the Materials Project"}], "energy_above_that_mixture_meV_per_atom": 61}, "notes_on_the_results": {"notes": ["The crystal's relaxation began in space group P1 with 6 atoms in the primitive cell, and ended within 0.03 Å of the higher symmetry of space group Pm.", "The formation energy is relative to bcc Cs, H₂ molecules, trigonal Te and trigonal Se.", "No moments survive from a start with parallel spins.", "The band gap is indirect, from Γ to the zone-boundary point k = (0.5, 0.5, 0). The least direct gap lies at Γ. Here k is in the reciprocal axes of the conventional cell."], "on_the_method": {"known_error": "On compounds with a large volume per atom in our tests, it missed measured formation enthalpies by 0.06 eV per atom and volumes by 1.7% on average. Its competing phases and elements may have used any of our builds. Put on one zero, their energies agreed within 0.13 meV per atom in nine of ten, but about one magnetic run in fifty ended in another state."}}, "run_times": {"relaxation_and_ground_state": ["The learned potential PET-MAD, first guess at the structure, which DFT may not use (6 atoms): 11 s on 4 vCPUs (Intel Xeon).", "r²SCAN+rVV10 single point, 2 runs (6 atoms): 11 s (32 k-points) and 22 s (40 k-points, spin-polarised) on 4 vCPUs (Intel Xeon).", "r²SCAN+rVV10 relaxation, 3 runs (6 atoms): from 17 s (48 k-points, 6 steps) to 38 s (224 k-points, 7 steps) on 16 vCPUs (Intel Xeon), summing to 79 s.", "r²SCAN+rVV10 single point with band energies (6 atoms, 48 k-points, bands at 190 k-points): 12 s on 16 vCPUs (Intel Xeon).", "r²SCAN+rVV10 single point with band energies, 2 runs (6 atoms, 48 k-points): 12 s (bands at 15 k-points) and 19 s (bands at 37 k-points) on 4 vCPUs (Intel Xeon).", "r²SCAN+rVV10+SOC single point with band energies, 2 runs (6 atoms, 32 k-points): 13 s (with a search for the band edges over many further k-points) and 14 s (bands at 13 k-points) on 16 vCPUs (Intel Xeon).", "Together these used 36 vCPU-minutes."]}}